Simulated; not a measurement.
{"formula": "Sr2GaIrO6", "space_group": "C2/m", "property": "magnetic moments under pressure", "method": {"name": "r²SCAN, from cells of slightly less and more volume with the shape and atoms relaxed, at 0 K", "program": "dft", "known_error": "In our tests of r²SCAN on three strongly magnetic metals, the net moment's fall with pressure was within 12% of the measured one in two of them, but three times too small in YFe₂, and in 29 crystals whose d ln m/d ln V was 1 or more, another meta-GGA found no magnetic order in half, and typically differed by a factor of two in the rest."}, "notes": ["The values leave out spin–orbit coupling.", "The remaining notes are on the crystal's structure and ground state.", "Without a U, r²SCAN can turn an insulating oxide or halide with moments into a metal.", "The magnetic orders were compared without spin–orbit coupling, which is strong on Ir, and can change which is lowest.", "r²SCAN can give a metal moments that are too large, or that the real one lacks, and can choose the wrong order."], "caution": "Some of these results are doubtful; see the notes after them.", "structure": {"cell": {"a": 9.556, "b": 5.5, "c": 5.577, "beta": 125.58}, "sites": [["Sr", "4i", 0.2496, 0, 0.7486], ["Ga", "2a", 0, 0, 0], ["Ir", "2d", 0, 0.5, 0.5], ["O", "4i", 0.2496, 0, 0.2025], ["O", "8j", 0.0244, 0.2504, 0.274]], "relaxed_in": "r²SCAN", "starting_structure": "a calculated one, made by putting other elements into a structure from the Materials Project or the Crystallography Open Database and relaxing it with the learned potential PET-OMat"}, "values": {"log_moment_slope_with_log_volume": 0.24, "hydrostatic_bulk_modulus_GPa": 181}, "ground_state": {"method": "r²SCAN", "program": "dft", "energy_above_hull_meV_per_atom": 17, "magnetic_order": "antiferromagnetic", "kind_of_order_is_decided_in_this_method": false}, "notes_on_the_results": {"notes": ["With 2% less and more volume (steps of 0.02 in ln V), and the shape and atoms relaxed, in the same magnetic order, the pressure changes by +3.79 and −3.45 GPa, which is a bulk modulus of 181 GPa. Each 1% of volume changes a by 0.32%, b by 0.36% and c by 0.30%, and the angles too.", "The integral of the spin density's size, which is 0.19 μB per atom, changes by −0.48% when squeezed and by +0.48% when stretched, so d ln m/d ln V is 0.24.", "Its elastic constants didn't settle whether the structure is mechanically stable, and these results are for it with its symmetry kept.", "The remaining notes are on the crystal's structure and ground state.", "The magnetic order is undecided, since the lowest states are too close to rank with confidence.", "Spin–orbit coupling takes the ground state's density of states at the Fermi level from 0.28 to 0.18 per eV per atom.", "By the formula's charges, its Ir has four 5d electrons, and in an octahedron spin–orbit coupling usually leaves such an ion with no moment (J = 0). So the real crystal may well have no moments on Ir, and no order of them. In our tests K₂OsBr₆ and Ba₂YIrO₆ kept their moments even with the coupling, though both are really non-magnetic (Warzanowski et al., doi:10.1103/PhysRevB.108.125120, 2023; and Hammerath et al., arXiv:1707.06027, 2017)."]}, "run_times": {"this_property": ["r²SCAN relaxation in a fixed cell, 7 runs (20 atoms, 405 k-points, spin-polarised): from 41 s (2 steps) to 60 s (4 steps) on 16 vCPUs (AMD EPYC), summing to 5.8 min."]}}